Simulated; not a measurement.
{"material": "amorphous In₀.₇Ti₀.₃O₁.₂N₀.₃ on 4H-SiC", "family": "amorphous insulators on GaN and silicon carbide", "design": {"channel": "4H-SiC", "host": "In", "guest": "Ti", "share": 0.3, "nitrogen": 0.2}, "what": "one periodic stack of amorphous In₀.₇Ti₀.₃O₁.₂N₀.₃ and 4H-SiC(0001), with two interfaces", "formula": "In31Ti13C120H24N15O62Si120", "method": "Quenched from the melt with the learned potential PET-MAD, and partly relaxed in r²SCAN with the channel's inner planes held. The barriers use this stack's line-up, HSE06 edges for the channel, and dielectric-dependent PBE0 edges for the vibrating glass. The channel is two mirrored halves, whose backs are capped with hydrogen and face each other across a gap.", "check_against_measurements": {"summary": "Barriers for holes were compared with 18 photoemission values from three groups, mostly of simple oxides on GaN. A change of insulator within one group's values was 0.63 eV off, against 1.03 eV for predicting no change, but among the metal oxides alone it was hardly better than predicting no change. Barriers for electrons failed the same check (1.6 eV off, no better than no change), and oxynitrides, the interface's own dipole and the other properties are unchecked.", "properties": {"barrier for holes": {"bar": "missed, with an error in a change of 0.63 eV, where 0.5 was allowed and predicting no change gives 1.03", "least_change_taken_as_resolved": "0.65 eV"}}, "failed": {"barrier for electrons": "an error in a change of 1.63 eV, against a bar of 0.50 and 1.60 for predicting no change"}}, "known_limit": "Against 12 measured cases on GaN and SiC, ten of this method's conduction edges were within about 0.8 eV, as often high as low. MgO's was about 3 eV too low, and that of an oxide of Al and Ti 1.5 eV too high. So a change in the barrier for electrons between insulators was no better than predicting none.", "caveats": ["By our own rule, a cell is partly crystallised if its cations' strongest Bragg peak is over half a perfect crystal's. Glassy ones have 0.15 to 0.4 of it, and some lie between.", "The hybrid's gaps of these glasses can miss those of real films by about 2 eV either way. Silica's is 9.9 eV against a measured 8.9 (Afanas'ev and Stesmans, 2000), and MgO's barriers on GaN are 2.3 eV for holes and 0.1 for electrons, against a measured 1.2 and 2.8 (Supardan and colleagues, 2019)."], "quench_ps": 13.8, "partly_crystallised": false, "strongest_bragg_peak_of_the_cations": 0.205, "barriers_ev": {"electrons": -1.472, "holes": 1.084}, "r2scan_gap_at_one_k_point_ev": 0.011, "largest_force_left_ev_angstrom": 0.062, "structure_from_learned_potential": {"lattice_angstrom": [[9.228, 5.328, 0.0], [-9.228, 5.328, 0.0], [0.0, 0.0, 46.471]], "sites_fractional": [["Si", 0.9965, 0.4973, 0.5903], ["Si", 0.1641, 0.8343, 0.5921], ["Si", 0.9987, 0.9985, 0.5898], ["Si", 0.1637, 0.3325, 0.5916], ["Si", 0.3297, 0.663, 0.5904], ["Si", 0.3324, 0.1655, 0.5915], ["Si", 0.4995, 0.4994, 0.5915], ["Si", 0.6653, 0.8336, 0.5888], ["Si", 0.4991, 0.9989, 0.5903], ["Si", 0.668, 0.3314, 0.5885], ["Si", 0.8285, 0.6657, 0.5903], ["Si", 0.8339, 0.1663, 0.5882], ["C", 0.1639, 0.6663, 0.5774], ["C", 0.3318, 0.9993, 0.5772], ["C", 0.1663, 0.1662, 0.5773], ["C", 0.3316, 0.498, 0.5769], ["C", 0.4966, 0.8314, 0.5764], ["C", 0.4991, 0.3317, 0.5771], ["C", 0.6639, 0.6662, 0.576], ["C", 0.8337, 0.9995, 0.5758], ["C", 0.6657, 0.1641, 0.5753], ["C", 0.8326, 0.5, 0.5761], ["C", 0.9985, 0.8325, 0.5766], ["C", 0.9994, 0.3339, 0.576], ["Si", 0.1661, 0.6668, 0.5363], ["Si", 0.3327, 0.9998, 0.5363], ["Si", 0.1669, 0.1668, 0.5363], ["Si", 0.333, 0.4996, 0.5363], ["Si", 0.4989, 0.8326, 0.5358], ["Si", 0.4993, 0.333, 0.5361], ["Si", 0.6659, 0.6663, 0.5358], ["Si", 0.8336, 0.9997, 0.5354], ["Si", 0.6662, 0.166, 0.5353], ["Si", 0.8335, 0.5003, 0.5357], ["Si", 0.0, 0.8332, 0.5361], ["Si", 0.0003, 0.334, 0.5357], ["C", 0.1667, 0.5, 0.5221], ["C", 0.3333, 0.8333, 0.5221], ["C", 0.1667, 1.0, 0.5221], ["C", 0.3333, 0.3333, 0.5221], ["C", 0.5, 0.6667, 0.5221], ["C", 0.5, 0.1667, 0.5221], ["C", 0.6667, 0.5, 0.5221], ["C", 0.8333, 0.8333, 0.5221], ["C", 0.6667, 1.0, 0.5221], ["C", 0.8333, 0.3333, 0.5221], ["C", 0.0, 0.6667, 0.5221], ["C", 0.0, 0.1667, 0.5221], ["Si", 0.1667, 0.5, 0.4813], ["Si", 0.3333, 0.8333, 0.4813], ["Si", 0.1667, 1.0, 0.4813], ["Si", 0.3333, 0.3333, 0.4813], ["Si", 0.5, 0.6667, 0.4813], ["Si", 0.5, 0.1667, 0.4813], ["Si", 0.6667, 0.5, 0.4813], ["Si", 0.8333, 0.8333, 0.4813], ["Si", 0.6667, 1.0, 0.4813], ["Si", 0.8333, 0.3333, 0.4813], ["Si", 0.0, 0.6667, 0.4813], ["Si", 0.0, 0.1667, 0.4813], ["C", 0.1667, 0.6667, 0.4678], ["C", 0.3333, 0.0, 0.4678], ["C", 0.1667, 0.1667, 0.4678], ["C", 0.3333, 0.5, 0.4678], ["C", 0.5, 0.8333, 0.4678], ["C", 0.5, 0.3333, 0.4678], ["C", 0.6667, 0.6667, 0.4678], ["C", 0.8333, 0.0, 0.4678], ["C", 0.6667, 0.1667, 0.4678], ["C", 0.8333, 0.5, 0.4678], ["C", 0.0, 0.8333, 0.4678], ["C", 0.0, 0.3333, 0.4678], ["Si", 0.1667, 0.6667, 0.4272], ["Si", 0.3333, 0.0, 0.4272], ["Si", 0.1667, 0.1667, 0.4272], ["Si", 0.3333, 0.5, 0.4272], ["Si", 0.5, 0.8333, 0.4272], ["Si", 0.5, 0.3333, 0.4272], ["Si", 0.6667, 0.6667, 0.4272], ["Si", 0.8333, 0.0, 0.4272], ["Si", 0.6667, 0.1667, 0.4272], ["Si", 0.8333, 0.5, 0.4272], ["Si", 0.0, 0.8333, 0.4272], ["Si", 0.0, 0.3333, 0.4272], ["C", 1.0, 0.5, 0.4137], ["C", 0.1667, 0.8333, 0.4137], ["C", 0.0, 0.0, 0.4137], ["C", 0.1667, 0.3333, 0.4137], ["C", 0.3333, 0.6667, 0.4137], ["C", 0.3333, 0.1667, 0.4137], ["C", 0.5, 0.5, 0.4137], ["C", 0.6667, 0.8333, 0.4137], ["C", 0.5, 1.0, 0.4137], ["C", 0.6667, 0.3333, 0.4137], ["C", 0.8333, 0.6667, 0.4137], ["C", 0.8333, 0.1667, 0.4137], ["Si", 1.0, 0.5, 0.373], ["Si", 0.1667, 0.8333, 0.373], ["Si", 0.0, 0.0, 0.373], ["Si", 0.1667, 0.3333, 0.373], ["Si", 0.3333, 0.6667, 0.373], ["Si", 0.3333, 0.1667, 0.373], ["Si", 0.5, 0.5, 0.373], ["Si", 0.6667, 0.8333, 0.373], ["Si", 0.5, 1.0, 0.373], ["Si", 0.6667, 0.3333, 0.373], ["Si", 0.8333, 0.6667, 0.373], ["Si", 0.8333, 0.1667, 0.373], ["C", 0.1667, 0.6667, 0.3594], ["C", 0.3333, 0.0, 0.3594], ["C", 0.1667, 0.1667, 0.3594], ["C", 0.3333, 0.5, 0.3594], ["C", 0.5, 0.8333, 0.3594], ["C", 0.5, 0.3333, 0.3594], ["C", 0.6667, 0.6667, 0.3594], ["C", 0.8333, 0.0, 0.3594], ["C", 0.6667, 0.1667, 0.3594], ["C", 0.8333, 0.5, 0.3594], ["C", 0.0, 0.8333, 0.3594], ["C", 0.0, 0.3333, 0.3594], ["H", 0.1667, 0.6667, 0.3364], ["H", 0.3333, 0.0, 0.3364], ["H", 0.1667, 0.1667, 0.3364], ["H", 0.3333, 0.5, 0.3364], ["H", 0.5, 0.8333, 0.3364], ["H", 0.5, 0.3333, 0.3364], ["H", 0.6667, 0.6667, 0.3364], ["H", 0.8333, 0.0, 0.3364], ["H", 0.6667, 0.1667, 0.3364], ["H", 0.8333, 0.5, 0.3364], ["H", 0.0, 0.8333, 0.3364], ["H", 0.0, 0.3333, 0.3364], ["Si", 0.9988, 0.4997, 0.0003], ["Si", 0.1632, 0.8357, 0.9998], ["Si", 0.9992, 0.0011, 0.9989], ["Si", 0.1674, 0.3357, 0.9988], ["Si", 0.3358, 0.6683, 0.0003], ["Si", 0.336, 0.1697, 0.9975], ["Si", 0.5007, 0.5027, 0.9993], ["Si", 0.6671, 0.8369, 0.0013], ["Si", 0.5005, 0.0037, 0.9992], ["Si", 0.667, 0.3308, 0.0015], ["Si", 0.8304, 0.6679, 0.9991], ["Si", 0.8325, 0.1653, 0.9998], ["C", 0.1663, 0.6684, 0.0133], ["C", 0.3321, 0.0017, 0.0128], ["C", 0.1676, 0.1674, 0.0123], ["C", 0.3341, 0.5008, 0.0138], ["C", 0.5006, 0.8371, 0.0137], ["C", 0.5007, 0.3353, 0.0133], ["C", 0.6658, 0.6683, 0.0139], ["C", 0.835, 0.0013, 0.0141], ["C", 0.6672, 0.1655, 0.0146], ["C", 0.833, 0.5018, 0.0136], ["C", 0.9971, 0.8342, 0.0134], ["C", 0.9996, 0.3336, 0.0132], ["Si", 0.1666, 0.667, 0.0539], ["Si", 0.3331, 0.0006, 0.0535], ["Si", 0.1671, 0.1667, 0.0532], ["Si", 0.3335, 0.4998, 0.0539], ["Si", 0.5, 0.8343, 0.0541], ["Si", 0.4995, 0.3335, 0.0538], ["Si", 0.6664, 0.6666, 0.0541], ["Si", 0.834, 0.0004, 0.0542], ["Si", 0.6667, 0.166, 0.0544], ["Si", 0.8333, 0.5006, 0.054], ["Si", 0.9994, 0.8336, 0.0539], ["Si", 1.0, 0.3333, 0.0538], ["C", 0.1667, 0.5, 0.0676], ["C", 0.3333, 0.8333, 0.0676], ["C", 0.1667, 1.0, 0.0676], ["C", 0.3333, 0.3333, 0.0676], ["C", 0.5, 0.6667, 0.0676], ["C", 0.5, 0.1667, 0.0676], ["C", 0.6667, 0.5, 0.0676], ["C", 0.8333, 0.8333, 0.0676], ["C", 0.6667, 1.0, 0.0676], ["C", 0.8333, 0.3333, 0.0676], ["C", 0.0, 0.6667, 0.0676], ["C", 0.0, 0.1667, 0.0676], ["Si", 0.1667, 0.5, 0.1084], ["Si", 0.3333, 0.8333, 0.1084], ["Si", 0.1667, 1.0, 0.1084], ["Si", 0.3333, 0.3333, 0.1084], ["Si", 0.5, 0.6667, 0.1084], ["Si", 0.5, 0.1667, 0.1084], ["Si", 0.6667, 0.5, 0.1084], ["Si", 0.8333, 0.8333, 0.1084], ["Si", 0.6667, 1.0, 0.1084], ["Si", 0.8333, 0.3333, 0.1084], ["Si", 0.0, 0.6667, 0.1084], ["Si", 0.0, 0.1667, 0.1084], ["C", 0.1667, 0.6667, 0.1219], ["C", 0.3333, 0.0, 0.1219], ["C", 0.1667, 0.1667, 0.1219], ["C", 0.3333, 0.5, 0.1219], ["C", 0.5, 0.8333, 0.1219], ["C", 0.5, 0.3333, 0.1219], ["C", 0.6667, 0.6667, 0.1219], ["C", 0.8333, 0.0, 0.1219], ["C", 0.6667, 0.1667, 0.1219], ["C", 0.8333, 0.5, 0.1219], ["C", 0.0, 0.8333, 0.1219], ["C", 0.0, 0.3333, 0.1219], ["Si", 0.1667, 0.6667, 0.1626], ["Si", 0.3333, 0.0, 0.1626], ["Si", 0.1667, 0.1667, 0.1626], ["Si", 0.3333, 0.5, 0.1626], ["Si", 0.5, 0.8333, 0.1626], ["Si", 0.5, 0.3333, 0.1626], ["Si", 0.6667, 0.6667, 0.1626], ["Si", 0.8333, 0.0, 0.1626], ["Si", 0.6667, 0.1667, 0.1626], ["Si", 0.8333, 0.5, 0.1626], ["Si", 0.0, 0.8333, 0.1626], ["Si", 0.0, 0.3333, 0.1626], ["C", 1.0, 0.5, 0.176], ["C", 0.1667, 0.8333, 0.176], ["C", 0.0, 0.0, 0.176], ["C", 0.1667, 0.3333, 0.176], ["C", 0.3333, 0.6667, 0.176], ["C", 0.3333, 0.1667, 0.176], ["C", 0.5, 0.5, 0.176], ["C", 0.6667, 0.8333, 0.176], ["C", 0.5, 1.0, 0.176], ["C", 0.6667, 0.3333, 0.176], ["C", 0.8333, 0.6667, 0.176], ["C", 0.8333, 0.1667, 0.176], ["Si", 1.0, 0.5, 0.2167], ["Si", 0.1667, 0.8333, 0.2167], ["Si", 0.0, 0.0, 0.2167], ["Si", 0.1667, 0.3333, 0.2167], ["Si", 0.3333, 0.6667, 0.2167], ["Si", 0.3333, 0.1667, 0.2167], ["Si", 0.5, 0.5, 0.2167], ["Si", 0.6667, 0.8333, 0.2167], ["Si", 0.5, 1.0, 0.2167], ["Si", 0.6667, 0.3333, 0.2167], ["Si", 0.8333, 0.6667, 0.2167], ["Si", 0.8333, 0.1667, 0.2167], ["C", 0.1667, 0.6667, 0.2303], ["C", 0.3333, 0.0, 0.2303], ["C", 0.1667, 0.1667, 0.2303], ["C", 0.3333, 0.5, 0.2303], ["C", 0.5, 0.8333, 0.2303], ["C", 0.5, 0.3333, 0.2303], ["C", 0.6667, 0.6667, 0.2303], ["C", 0.8333, 0.0, 0.2303], ["C", 0.6667, 0.1667, 0.2303], ["C", 0.8333, 0.5, 0.2303], ["C", 0.0, 0.8333, 0.2303], ["C", 0.0, 0.3333, 0.2303], ["H", 0.1667, 0.6667, 0.2533], ["H", 0.3333, 0.0, 0.2533], ["H", 0.1667, 0.1667, 0.2533], ["H", 0.3333, 0.5, 0.2533], ["H", 0.5, 0.8333, 0.2533], ["H", 0.5, 0.3333, 0.2533], ["H", 0.6667, 0.6667, 0.2533], ["H", 0.8333, 0.0, 0.2533], ["H", 0.6667, 0.1667, 0.2533], ["H", 0.8333, 0.5, 0.2533], ["H", 0.0, 0.8333, 0.2533], ["H", 0.0, 0.3333, 0.2533], ["N", 0.1605, 0.838, 0.6293], ["In", 0.1141, 0.4488, 0.6558], ["O", 0.1122, 0.9478, 0.9075], ["O", 0.0895, 0.1295, 0.6814], ["O", 0.9922, 0.8257, 0.6848], ["O", 0.6936, 0.2617, 0.8017], ["O", 0.9678, 0.1731, 0.9116], ["O", 0.6678, 0.8431, 0.6238], ["O", 0.8929, 0.6027, 0.8622], ["O", 0.933, 0.6166, 0.8022], ["O", 0.4719, 0.7562, 0.7438], ["N", 0.4994, 0.7822, 0.8671], ["O", 0.6622, 0.6309, 0.8502], ["In", 0.3057, 0.3197, 0.9367], ["Ti", 0.6876, 0.8493, 0.8864], ["In", 0.1414, 0.9783, 0.863], ["O", 0.3597, 0.3203, 0.8008], ["O", 0.8294, 0.1623, 0.6236], ["In", 0.0103, 0.9988, 0.7366], ["O", 0.8075, 0.5397, 0.6873], ["O", 0.1696, 0.3408, 0.9644], ["Ti", 0.5047, 0.168, 0.9404], ["O", 0.7033, 0.6423, 0.7928], ["O", 0.6741, 0.3192, 0.6238], ["In", 0.337, 0.6199, 0.7093], ["In", 0.6223, 0.946, 0.709], ["In", 0.9704, 0.6558, 0.6505], ["Ti", 0.3074, 0.6854, 0.7731], ["O", 0.8209, 0.6621, 0.6248], ["N", 0.8281, 0.849, 0.9191], ["O", 0.802, 0.9833, 0.8587], ["In", 0.504, 0.529, 0.8153], ["In", 0.9146, 0.0215, 0.8158], ["O", 0.432, 0.0686, 0.9081], ["In", 0.5619, 0.8823, 0.8259], ["O", 0.7485, 0.084, 0.6748], ["O", 0.3231, 0.4768, 0.8409], ["Ti", 0.0423, 0.4132, 0.7421], ["O", 0.4113, 0.2976, 0.6909], ["In", 0.1609, 0.009, 0.6548], ["N", 0.3579, 0.1827, 0.9608], ["In", 0.329, 0.5648, 0.8825], ["O", 0.8308, 0.1493, 0.9653], ["In", 0.4094, 0.9084, 0.8819], ["O", 0.9911, 0.9939, 0.9634], ["O", 0.5228, 0.3295, 0.8471], ["Ti", 0.6167, 0.2244, 0.8374], ["In", 0.7831, 0.332, 0.7036], ["O", 0.9962, 0.9979, 0.6257], ["In", 0.1207, 0.4552, 0.8245], ["O", 0.0425, 0.2278, 0.8343], ["In", 0.9252, 0.231, 0.8721], ["Ti", 0.7997, 0.7021, 0.7008], ["O", 0.9951, 0.5024, 0.965], ["In", 0.8251, 0.5839, 0.7628], ["O", 0.8717, 0.4296, 0.7459], ["O", 0.3263, 0.6588, 0.626], ["O", 0.4562, 0.6924, 0.7981], ["O", 0.6028, 0.2301, 0.675], ["In", 0.1789, 0.6751, 0.9439], ["O", 0.6305, 0.3666, 0.9163], ["O", 0.2638, 0.6995, 0.9043], ["O", 0.2295, 0.4027, 0.7315], ["Ti", 0.6669, 0.1515, 0.644], ["In", 0.5163, 0.3427, 0.6498], ["O", 0.958, 0.2275, 0.7555], ["In", 0.5153, 0.6687, 0.6505], ["N", 0.8191, 0.6683, 0.9619], ["O", 0.6702, 0.8401, 0.9661], ["O", 0.1473, 0.326, 0.626], ["N", 0.4645, 0.7879, 0.6812], ["O", 0.9971, 0.3752, 0.6996], ["In", 0.0936, 0.8517, 0.7903], ["N", 0.7208, 0.9684, 0.7927], ["O", 0.4899, 0.0259, 0.8402], ["Ti", 0.6675, 0.6955, 0.9435], ["O", 0.7511, 0.2542, 0.8629], ["In", 0.277, 0.2597, 0.8484], ["O", 0.6884, 0.6199, 0.7339], ["N", 0.1632, 0.4826, 0.7811], ["N", 0.5027, 0.4992, 0.6278], ["O", 0.5034, 0.024, 0.9646], ["Ti", 0.8419, 0.6704, 0.8309], ["In", 0.8155, 0.4875, 0.9401], ["Ti", 0.2376, 0.2851, 0.6996], ["O", 0.2348, 0.1601, 0.7328], ["O", 0.9952, 0.6521, 0.917], ["O", 0.0679, 0.0557, 0.7812], ["In", 0.4379, 0.1383, 0.7129], ["O", 0.7204, 0.7682, 0.6758], ["In", 0.205, 0.2833, 0.7713], ["O", 0.1942, 0.8122, 0.8617], ["Ti", 0.844, 0.0379, 0.9351], ["O", 0.2889, 0.962, 0.689], ["N", 0.9806, 0.8694, 0.8291], ["Ti", 0.0639, 0.6384, 0.8788], ["In", 0.3346, 0.8356, 0.6528], ["O", 0.1871, 0.6387, 0.7362], ["O", 0.6727, 0.3161, 0.9669], ["O", 0.3405, 0.6729, 0.9659], ["In", 0.5714, 0.4618, 0.884], ["O", 0.6783, 0.975, 0.9117], ["N", 0.0829, 0.476, 0.8682], ["In", 0.7344, 0.153, 0.7701], ["O", 0.1445, 0.8313, 0.9647], ["O", 0.5081, 0.517, 0.9641], ["In", 0.6592, 0.778, 0.7646], ["O", 0.1399, 0.6506, 0.6761], ["Ti", 0.9935, 0.8512, 0.9351], ["In", 0.1277, 0.7728, 0.7122], ["O", 0.577, 0.6453, 0.9081], ["N", 0.0054, 0.7963, 0.7462], ["O", 0.2914, 0.4593, 0.6781], ["N", 0.339, 0.3744, 0.8937], ["N", 0.509, 0.0063, 0.6274], ["O", 0.7894, 0.9136, 0.7286], ["N", 0.6226, 0.1333, 0.73], ["In", 0.8363, 0.9817, 0.652], ["O", 0.2704, 0.8177, 0.7875], ["O", 0.9885, 0.4917, 0.6261], ["O", 0.3337, 0.1665, 0.6274]]}, "structure_after_r2scan": {"lattice_angstrom": [[9.228, 5.328, 0.0], [-9.228, 5.328, 0.0], [0.0, 0.0, 46.471]], "sites_fractional": [["Si", 0.9977, 0.4978, 0.5899], ["Si", 0.1648, 0.8346, 0.5915], ["Si", 0.0006, 0.9993, 0.5891], ["Si", 0.1642, 0.3315, 0.5909], ["Si", 0.331, 0.6636, 0.59], ["Si", 0.336, 0.169, 0.5911], ["Si", 0.5013, 0.5004, 0.5909], ["Si", 0.6694, 0.8369, 0.5888], ["Si", 0.4991, 0.9986, 0.5903], ["Si", 0.6684, 0.3316, 0.5887], ["Si", 0.8302, 0.6668, 0.5896], ["Si", 0.8347, 0.1671, 0.5887], ["C", 0.165, 0.6666, 0.5771], ["C", 0.3325, 0.0001, 0.5772], ["C", 0.1682, 0.1667, 0.5769], ["C", 0.3316, 0.498, 0.5767], ["C", 0.4982, 0.8317, 0.5765], ["C", 0.5013, 0.3337, 0.5768], ["C", 0.6653, 0.6681, 0.5758], ["C", 0.8358, 0.0017, 0.5756], ["C", 0.6664, 0.1644, 0.5757], ["C", 0.8329, 0.5, 0.5761], ["C", 0.9993, 0.8327, 0.5761], ["C", 0.9996, 0.3337, 0.576], ["Si", 0.1664, 0.667, 0.5361], ["Si", 0.333, 1.0, 0.5362], ["Si", 0.1673, 0.1669, 0.5361], ["Si", 0.3334, 0.4996, 0.536], ["Si", 0.4994, 0.8329, 0.5358], ["Si", 0.5, 0.3335, 0.5359], ["Si", 0.6661, 0.6667, 0.5356], ["Si", 0.834, 0.0004, 0.5353], ["Si", 0.6664, 0.1661, 0.5354], ["Si", 0.8335, 0.5001, 0.5356], ["Si", 0.0003, 0.8333, 0.5357], ["Si", 0.0002, 0.3336, 0.5356], ["C", 0.1667, 0.5, 0.5221], ["C", 0.3333, 0.8333, 0.5221], ["C", 0.1667, 1.0, 0.5221], ["C", 0.3333, 0.3333, 0.5221], ["C", 0.5, 0.6667, 0.5221], ["C", 0.5, 0.1667, 0.5221], ["C", 0.6667, 0.5, 0.5221], ["C", 0.8333, 0.8333, 0.5221], ["C", 0.6667, 1.0, 0.5221], ["C", 0.8333, 0.3333, 0.5221], ["C", 0.0, 0.6667, 0.5221], ["C", 0.0, 0.1667, 0.5221], ["Si", 0.1667, 0.5, 0.4813], ["Si", 0.3333, 0.8333, 0.4813], ["Si", 0.1667, 1.0, 0.4813], ["Si", 0.3333, 0.3333, 0.4813], ["Si", 0.5, 0.6667, 0.4813], ["Si", 0.5, 0.1667, 0.4813], ["Si", 0.6667, 0.5, 0.4813], ["Si", 0.8333, 0.8333, 0.4813], ["Si", 0.6667, 1.0, 0.4813], ["Si", 0.8333, 0.3333, 0.4813], ["Si", 0.0, 0.6667, 0.4813], ["Si", 0.0, 0.1667, 0.4813], ["C", 0.1667, 0.6667, 0.4678], ["C", 0.3333, 0.0, 0.4678], ["C", 0.1667, 0.1667, 0.4678], ["C", 0.3333, 0.5, 0.4678], ["C", 0.5, 0.8333, 0.4678], ["C", 0.5, 0.3333, 0.4678], ["C", 0.6667, 0.6667, 0.4678], ["C", 0.8333, 0.0, 0.4678], ["C", 0.6667, 0.1667, 0.4678], ["C", 0.8333, 0.5, 0.4678], ["C", 0.0, 0.8333, 0.4678], ["C", 0.0, 0.3333, 0.4678], ["Si", 0.1667, 0.6667, 0.4272], ["Si", 0.3333, 0.0, 0.4272], ["Si", 0.1667, 0.1667, 0.4272], ["Si", 0.3333, 0.5, 0.4272], ["Si", 0.5, 0.8333, 0.4272], ["Si", 0.5, 0.3333, 0.4272], ["Si", 0.6667, 0.6667, 0.4272], ["Si", 0.8333, 0.0, 0.4272], ["Si", 0.6667, 0.1667, 0.4272], ["Si", 0.8333, 0.5, 0.4272], ["Si", 0.0, 0.8333, 0.4272], ["Si", 0.0, 0.3333, 0.4272], ["C", 1.0, 0.5, 0.4137], ["C", 0.1667, 0.8333, 0.4137], ["C", 0.0, 0.0, 0.4137], ["C", 0.1667, 0.3333, 0.4137], ["C", 0.3333, 0.6667, 0.4137], ["C", 0.3333, 0.1667, 0.4137], ["C", 0.5, 0.5, 0.4137], ["C", 0.6667, 0.8333, 0.4137], ["C", 0.5, 1.0, 0.4137], ["C", 0.6667, 0.3333, 0.4137], ["C", 0.8333, 0.6667, 0.4137], ["C", 0.8333, 0.1667, 0.4137], ["Si", 1.0, 0.5, 0.373], ["Si", 0.1667, 0.8333, 0.373], ["Si", 0.0, 0.0, 0.373], ["Si", 0.1667, 0.3333, 0.373], ["Si", 0.3333, 0.6667, 0.373], ["Si", 0.3333, 0.1667, 0.373], ["Si", 0.5, 0.5, 0.373], ["Si", 0.6667, 0.8333, 0.373], ["Si", 0.5, 1.0, 0.373], ["Si", 0.6667, 0.3333, 0.373], ["Si", 0.8333, 0.6667, 0.373], ["Si", 0.8333, 0.1667, 0.373], ["C", 0.1667, 0.6667, 0.3594], ["C", 0.3333, 0.0, 0.3594], ["C", 0.1667, 0.1667, 0.3594], ["C", 0.3333, 0.5, 0.3594], ["C", 0.5, 0.8333, 0.3594], ["C", 0.5, 0.3333, 0.3594], ["C", 0.6667, 0.6667, 0.3594], ["C", 0.8333, 0.0, 0.3594], ["C", 0.6667, 0.1667, 0.3594], ["C", 0.8333, 0.5, 0.3594], ["C", 0.0, 0.8333, 0.3594], ["C", 0.0, 0.3333, 0.3594], ["H", 0.1667, 0.6667, 0.3364], ["H", 0.3333, 0.0, 0.3364], ["H", 0.1667, 0.1667, 0.3364], ["H", 0.3333, 0.5, 0.3364], ["H", 0.5, 0.8333, 0.3364], ["H", 0.5, 0.3333, 0.3364], ["H", 0.6667, 0.6667, 0.3364], ["H", 0.8333, 0.0, 0.3364], ["H", 0.6667, 0.1667, 0.3364], ["H", 0.8333, 0.5, 0.3364], ["H", 0.0, 0.8333, 0.3364], ["H", 0.0, 0.3333, 0.3364], ["Si", 0.9994, 0.4979, 0.0003], ["Si", 0.1634, 0.8342, 0.9999], ["Si", 0.9994, 0.0005, 0.9993], ["Si", 0.1676, 0.335, 0.9986], ["Si", 0.3365, 0.6674, 0.0001], ["Si", 0.3365, 0.168, 0.9976], ["Si", 0.5002, 0.5009, 0.9993], ["Si", 0.667, 0.8357, 0.0011], ["Si", 0.5005, 0.0019, 0.9994], ["Si", 0.6665, 0.3291, 0.0014], ["Si", 0.831, 0.6661, 0.9992], ["Si", 0.8324, 0.1643, 0.9999], ["C", 0.1665, 0.667, 0.0131], ["C", 0.3319, 0.9997, 0.0128], ["C", 0.1677, 0.1664, 0.0121], ["C", 0.3338, 0.4993, 0.0135], ["C", 0.5007, 0.8355, 0.0136], ["C", 0.5004, 0.3338, 0.0132], ["C", 0.6657, 0.6668, 0.0136], ["C", 0.8345, 0.9999, 0.014], ["C", 0.6668, 0.1641, 0.0144], ["C", 0.8328, 0.4998, 0.0133], ["C", 0.9973, 0.8331, 0.0133], ["C", 0.9996, 0.3319, 0.0131], ["Si", 0.1669, 0.667, 0.0538], ["Si", 0.3333, 0.0005, 0.0536], ["Si", 0.1674, 0.1668, 0.0532], ["Si", 0.3337, 0.4998, 0.0538], ["Si", 0.5004, 0.8343, 0.054], ["Si", 0.4997, 0.3335, 0.0538], ["Si", 0.6666, 0.6666, 0.054], ["Si", 0.834, 0.0003, 0.0542], ["Si", 0.6669, 0.166, 0.0543], ["Si", 0.8334, 0.5004, 0.054], ["Si", 0.9995, 0.8335, 0.0539], ["Si", 0.0002, 0.3331, 0.0538], ["C", 0.1667, 0.5, 0.0676], ["C", 0.3333, 0.8333, 0.0676], ["C", 0.1667, 1.0, 0.0676], ["C", 0.3333, 0.3333, 0.0676], ["C", 0.5, 0.6667, 0.0676], ["C", 0.5, 0.1667, 0.0676], ["C", 0.6667, 0.5, 0.0676], ["C", 0.8333, 0.8333, 0.0676], ["C", 0.6667, 1.0, 0.0676], ["C", 0.8333, 0.3333, 0.0676], ["C", 0.0, 0.6667, 0.0676], ["C", 0.0, 0.1667, 0.0676], ["Si", 0.1667, 0.5, 0.1084], ["Si", 0.3333, 0.8333, 0.1084], ["Si", 0.1667, 1.0, 0.1084], ["Si", 0.3333, 0.3333, 0.1084], ["Si", 0.5, 0.6667, 0.1084], ["Si", 0.5, 0.1667, 0.1084], ["Si", 0.6667, 0.5, 0.1084], ["Si", 0.8333, 0.8333, 0.1084], ["Si", 0.6667, 1.0, 0.1084], ["Si", 0.8333, 0.3333, 0.1084], ["Si", 0.0, 0.6667, 0.1084], ["Si", 0.0, 0.1667, 0.1084], ["C", 0.1667, 0.6667, 0.1219], ["C", 0.3333, 0.0, 0.1219], ["C", 0.1667, 0.1667, 0.1219], ["C", 0.3333, 0.5, 0.1219], ["C", 0.5, 0.8333, 0.1219], ["C", 0.5, 0.3333, 0.1219], ["C", 0.6667, 0.6667, 0.1219], ["C", 0.8333, 0.0, 0.1219], ["C", 0.6667, 0.1667, 0.1219], ["C", 0.8333, 0.5, 0.1219], ["C", 0.0, 0.8333, 0.1219], ["C", 0.0, 0.3333, 0.1219], ["Si", 0.1667, 0.6667, 0.1626], ["Si", 0.3333, 0.0, 0.1626], ["Si", 0.1667, 0.1667, 0.1626], ["Si", 0.3333, 0.5, 0.1626], ["Si", 0.5, 0.8333, 0.1626], ["Si", 0.5, 0.3333, 0.1626], ["Si", 0.6667, 0.6667, 0.1626], ["Si", 0.8333, 0.0, 0.1626], ["Si", 0.6667, 0.1667, 0.1626], ["Si", 0.8333, 0.5, 0.1626], ["Si", 0.0, 0.8333, 0.1626], ["Si", 0.0, 0.3333, 0.1626], ["C", 1.0, 0.5, 0.176], ["C", 0.1667, 0.8333, 0.176], ["C", 0.0, 0.0, 0.176], ["C", 0.1667, 0.3333, 0.176], ["C", 0.3333, 0.6667, 0.176], ["C", 0.3333, 0.1667, 0.176], ["C", 0.5, 0.5, 0.176], ["C", 0.6667, 0.8333, 0.176], ["C", 0.5, 1.0, 0.176], ["C", 0.6667, 0.3333, 0.176], ["C", 0.8333, 0.6667, 0.176], ["C", 0.8333, 0.1667, 0.176], ["Si", 1.0, 0.5, 0.2167], ["Si", 0.1667, 0.8333, 0.2167], ["Si", 0.0, 0.0, 0.2167], ["Si", 0.1667, 0.3333, 0.2167], ["Si", 0.3333, 0.6667, 0.2167], ["Si", 0.3333, 0.1667, 0.2167], ["Si", 0.5, 0.5, 0.2167], ["Si", 0.6667, 0.8333, 0.2167], ["Si", 0.5, 1.0, 0.2167], ["Si", 0.6667, 0.3333, 0.2167], ["Si", 0.8333, 0.6667, 0.2167], ["Si", 0.8333, 0.1667, 0.2167], ["C", 0.1667, 0.6667, 0.2303], ["C", 0.3333, 0.0, 0.2303], ["C", 0.1667, 0.1667, 0.2303], ["C", 0.3333, 0.5, 0.2303], ["C", 0.5, 0.8333, 0.2303], ["C", 0.5, 0.3333, 0.2303], ["C", 0.6667, 0.6667, 0.2303], ["C", 0.8333, 0.0, 0.2303], ["C", 0.6667, 0.1667, 0.2303], ["C", 0.8333, 0.5, 0.2303], ["C", 0.0, 0.8333, 0.2303], ["C", 0.0, 0.3333, 0.2303], ["H", 0.1667, 0.6667, 0.2533], ["H", 0.3333, 0.0, 0.2533], ["H", 0.1667, 0.1667, 0.2533], ["H", 0.3333, 0.5, 0.2533], ["H", 0.5, 0.8333, 0.2533], ["H", 0.5, 0.3333, 0.2533], ["H", 0.6667, 0.6667, 0.2533], ["H", 0.8333, 0.0, 0.2533], ["H", 0.6667, 0.1667, 0.2533], ["H", 0.8333, 0.5, 0.2533], ["H", 0.0, 0.8333, 0.2533], ["H", 0.0, 0.3333, 0.2533], ["N", 0.1589, 0.8362, 0.629], ["In", 0.1146, 0.4444, 0.6551], ["O", 0.1149, 0.9439, 0.9087], ["O", 0.0747, 0.1075, 0.6789], ["O", 0.9702, 0.7801, 0.6893], ["O", 0.6735, 0.2444, 0.7997], ["O", 0.9748, 0.1685, 0.9131], ["O", 0.6787, 0.8517, 0.6238], ["O", 0.9056, 0.5989, 0.8622], ["O", 0.9464, 0.5956, 0.8034], ["O", 0.4777, 0.7247, 0.7424], ["N", 0.503, 0.7746, 0.8665], ["O", 0.6733, 0.6166, 0.8492], ["In", 0.3079, 0.3163, 0.9374], ["Ti", 0.6945, 0.8464, 0.8873], ["In", 0.1283, 0.9564, 0.8651], ["O", 0.3629, 0.2946, 0.8008], ["O", 0.8282, 0.1626, 0.6244], ["In", 0.0097, 0.9737, 0.7412], ["O", 0.7302, 0.5201, 0.6767], ["O", 0.1691, 0.3386, 0.964], ["Ti", 0.5046, 0.1612, 0.941], ["O", 0.7187, 0.6248, 0.7931], ["O", 0.6714, 0.3161, 0.6241], ["In", 0.3366, 0.6024, 0.7081], ["In", 0.6231, 0.9165, 0.7088], ["In", 0.9677, 0.6529, 0.6498], ["Ti", 0.3169, 0.6523, 0.7726], ["O", 0.8217, 0.6659, 0.6241], ["N", 0.8282, 0.8422, 0.9191], ["O", 0.8258, 0.9734, 0.8614], ["In", 0.5158, 0.4996, 0.8157], ["In", 0.9101, 0.0084, 0.8172], ["O", 0.4357, 0.0667, 0.9075], ["In", 0.5271, 0.8481, 0.824], ["O", 0.747, 0.0814, 0.6765], ["O", 0.3313, 0.4676, 0.8398], ["Ti", 0.042, 0.407, 0.7399], ["O", 0.3918, 0.2679, 0.6883], ["In", 0.1766, 0.0198, 0.6521], ["N", 0.3567, 0.176, 0.9605], ["In", 0.3378, 0.5599, 0.882], ["O", 0.8285, 0.1473, 0.9651], ["In", 0.4178, 0.9034, 0.8831], ["O", 0.9892, 0.992, 0.9634], ["O", 0.5243, 0.3197, 0.8472], ["Ti", 0.6131, 0.2083, 0.8365], ["In", 0.7821, 0.2661, 0.7066], ["O", 0.0006, 0.997, 0.6246], ["In", 0.1241, 0.4401, 0.8245], ["O", 0.0506, 0.2163, 0.8358], ["In", 0.9324, 0.222, 0.8735], ["Ti", 0.7749, 0.6786, 0.6971], ["O", 0.9973, 0.4989, 0.9649], ["In", 0.8466, 0.5841, 0.7625], ["O", 0.896, 0.4655, 0.734], ["O", 0.3267, 0.6579, 0.6256], ["O", 0.4669, 0.6539, 0.7952], ["O", 0.6059, 0.2203, 0.6769], ["In", 0.1814, 0.6737, 0.9443], ["O", 0.6417, 0.3596, 0.915], ["O", 0.2674, 0.6921, 0.9043], ["O", 0.2182, 0.382, 0.7306], ["Ti", 0.6619, 0.1488, 0.6445], ["In", 0.5393, 0.3629, 0.6528], ["O", 0.9084, 0.2348, 0.7517], ["In", 0.5241, 0.6795, 0.6491], ["N", 0.8211, 0.6654, 0.9615], ["O", 0.6717, 0.8376, 0.9656], ["O", 0.1474, 0.3219, 0.6254], ["N", 0.4543, 0.7768, 0.6807], ["O", 0.004, 0.3544, 0.6972], ["In", 0.1231, 0.8167, 0.7961], ["N", 0.7069, 0.9424, 0.7954], ["O", 0.4832, 0.0136, 0.8398], ["Ti", 0.6674, 0.6896, 0.9441], ["O", 0.7595, 0.2362, 0.8587], ["In", 0.2786, 0.2517, 0.8498], ["O", 0.7086, 0.6227, 0.7344], ["N", 0.1631, 0.4577, 0.7804], ["N", 0.5058, 0.5033, 0.6275], ["O", 0.5019, 0.0184, 0.9645], ["Ti", 0.8516, 0.6578, 0.8308], ["In", 0.8198, 0.4832, 0.9405], ["Ti", 0.2221, 0.2629, 0.6985], ["O", 0.2267, 0.1448, 0.7318], ["O", 0.9995, 0.6455, 0.9166], ["O", 0.0421, 0.0788, 0.7802], ["In", 0.4316, 0.1208, 0.7119], ["O", 0.7212, 0.7938, 0.678], ["In", 0.2168, 0.2792, 0.7713], ["O", 0.2, 0.8045, 0.8612], ["Ti", 0.8458, 0.0349, 0.9364], ["O", 0.2754, 0.9462, 0.6883], ["N", 0.9957, 0.8627, 0.8271], ["Ti", 0.0746, 0.6304, 0.8797], ["In", 0.3288, 0.8295, 0.653], ["O", 0.199, 0.6316, 0.7369], ["O", 0.6692, 0.3134, 0.9666], ["O", 0.3436, 0.672, 0.9656], ["In", 0.5799, 0.4552, 0.8844], ["O", 0.6839, 0.9753, 0.9112], ["N", 0.089, 0.467, 0.868], ["In", 0.7038, 0.1124, 0.772], ["O", 0.1436, 0.8286, 0.9646], ["O", 0.5079, 0.5123, 0.9637], ["In", 0.6651, 0.7605, 0.7661], ["O", 0.1288, 0.6373, 0.6758], ["Ti", 0.9923, 0.8487, 0.9367], ["In", 0.1246, 0.755, 0.7139], ["O", 0.5813, 0.6377, 0.9074], ["N", 0.0434, 0.7995, 0.7528], ["O", 0.2881, 0.4406, 0.6777], ["N", 0.3457, 0.3671, 0.8937], ["N", 0.5062, 0.0029, 0.6277], ["O", 0.7946, 0.9171, 0.7333], ["N", 0.6013, 0.0944, 0.7309], ["In", 0.8533, 0.9974, 0.6527], ["O", 0.303, 0.7861, 0.7945], ["O", 0.9891, 0.4912, 0.6255], ["O", 0.3456, 0.1775, 0.6267]]}, "definitions": "The barrier for holes is the channel's valence edge less the insulator's, and that for electrons is the insulator's conduction edge less the channel's. By our own rule, the glass's valence edge passes over one filled level for every 20 anions, which in oxides usually puts it 0.2 to 0.7 eV under the highest, and with nitrogen can put it further. Its conduction edge passes over up to as many empty levels that are spread over fewer than ten atoms.", "run_times": ["r²SCAN and HSE06 on the channel's crystal (8 atoms): 8 s on 16 vCPUs (Intel Xeon).", "melt, quench and vibrations of the glass with PET-MAD, 6 runs (115 atoms): 1,925 to 2,757 s each on 4 vCPUs (AMD EPYC).", "r²SCAN relaxation of the glass in the DFT code, 6 runs (115 atoms): 213 to 1,446 s each on 16 vCPUs (AMD EPYC, Intel Xeon).", "levels of the glass in the DFT code, once with HSE06 and twice with dielectric-dependent PBE0, 6 runs (115 atoms): 606 to 698 s each on 16 vCPUs (Intel Xeon).", "melt and quench of the insulator on the channel with PET-MAD, 10 runs (289 atoms): 1,026 to 1,670 s each on 16 vCPUs (AMD EPYC).", "r²SCAN relaxation of the stack in the DFT code, 10 runs (385 atoms): 183 to 793 s each on 16 vCPUs (AMD EPYC, Intel Xeon)."]}